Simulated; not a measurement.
{"formula": "WFeSi", "space_group": "Pnma", "property": "magnetic ground state among collinear orders", "method": {"name": "r²SCAN", "program": "dft", "known_error": "On metals of V to Ni other than oxides and halides in our tests, it told rightly whether a magnet has a net moment or is an antiferromagnet in 82 of 96, made strong magnets' net moments 14% too large on average, and gave moments to 13 of 22 that have no magnetic order. Its competing phases and elements may have used any of our builds. Put on one zero, their energies agreed within 0.13 meV per atom in nine of ten, but about one magnetic run in fifty ended in another state."}, "notes": ["The moments are spins alone, and a site's is that within a sphere whose radius is about 0.4 of its atom's shortest bond.", "The values with spin–orbit coupling rest on a further run, with no atom moved and the spins started along c. All the others leave it out.", "r²SCAN puts the magnetic metals Cr, Fe and Co too low in energy beside many of their compounds, so one that has been made can seem unstable, most of all where that element is among its competing phases.", "Plain r²SCAN's moments in the antiferromagnetic metals that we tested were about right where the measured ones are large, but 1 to 2 μB too high where those are about 2 μB or less. Plain r²SCAN also gives moments, small or large, to many metals that have no magnetic order."], "caution": "Some of these results are doubtful; see the notes after them.", "values": {"magnetic_order": "antiferromagnetic", "kind_of_order_is_decided_in_this_method": true, "net_moment_μB_per_formula_unit": 0.0, "site_moments_μB": {"W": [0.03, -0.03], "Fe": [2.08, -2.08]}, "with_spin_orbit": {"sizes_of_spin_moments_μB": {"Fe": 2.07}}, "without_it_on_the_same_k_points": {"sizes_of_spin_moments_μB": {"Fe": 2.08}}, "list_of_orders": [{"order": "the ground state's order (spins opposed in none of the Fe–Fe pairs at 2.59 Å and all at 4.15 Å)", "energy_meV_per_magnetic_atom": -57}, {"order": "parallel spins", "energy_meV_per_magnetic_atom": 0}, {"order": "spins opposed in half of the Fe–Fe pairs at 2.59 Å and none at 4.15 Å", "energy_meV_per_magnetic_atom": 14.2}, {"order": "spins opposed in half of the Fe–Fe pairs at 2.59 Å and all at 4.15 Å", "energy_meV_per_magnetic_atom": 25}, {"order": "spins opposed in all of the Fe–Fe pairs at 2.59 Å and none at 4.15 Å", "energy_meV_per_magnetic_atom": 59}]}, "structure": {"cell": {"a": 6.239, "b": 3.398, "c": 7.278}, "sites": [["W", "4c", 0.0315, 0.25, 0.1635], ["Fe", "4c", 0.1389, 0.25, 0.5625], ["Si", "4c", 0.2679, 0.25, 0.8658]], "relaxed_in": "r²SCAN", "starting_structure": "a calculated one from the Open Quantum Materials Database"}, "ground_state": {"method": "r²SCAN", "program": "dft", "energy_above_hull_meV_per_atom": 94}, "notes_on_the_results": {"notes": ["By their coarse meshes of k-points, the list's energies can be several meV off.", "The crystal lies 94 meV per atom above another structure of this formula, one from our own calculations in space group Cmcm.", "Spins are parallel out to 3.40 Å, and opposed in all of the Fe–Fe pairs at 4.15 Å and in all at 4.25 Å. The spins form (100) layers 1.4 to 1.7 Å apart, two up and two down.", "This is the lowest state found from 26 collinear starts. The list's distances and energies, per Fe, are from rougher runs with fewer k-points, on one structure close to the final one. With the two compared states relaxed and with the full k-points, this state lies 45 meV per Fe below parallel spins. The list leaves out further states, from +81 up."]}}